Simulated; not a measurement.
{"formula": "Rb2MgIBr3", "space_group": "Immm", "property": "effective masses", "method": {"name": "r²SCAN+rVV10 without spin–orbit coupling or phonons, as the bare bands' conductivity masses, averaged over each edge's carriers at 300 K", "program": "The DFT code and BoltzTraP2 26.3.1", "known_error": "In our tests against HSE06 with spin–orbit coupling, r²SCAN's mean masses were 8% off for the electrons of 12 semiconductors and 13% off for the holes of nine, which were mostly too light."}, "notes": ["A carrier's mass is the harmonic mean over directions.", "The distance to the next band is the least at one k-point, among the states within 0.1 eV of the edge.", "Spin–orbit coupling on its heavy atoms can change the masses markedly.", "Values are capped at 50 mₑ. A heavier mass is only rough, and the interpolation's noise can make it far too light.", "Coordinates of k are in the reciprocal axes of the conventional cell.", "The remaining notes are on the crystal's structure and ground state.", "The gap of a halide in r²SCAN+rVV10 is typically 25 to 35% too narrow, by our tests.", "With spin–orbit coupling a gap in r²SCAN+rVV10 is usually too narrow, so it needn't be nearer the real one than the gap without."], "structure": {"cell": {"a": 5.305, "b": 5.683, "c": 16.98}, "sites": [["Rb", "4i", 0, 0, 0.3548], ["Mg", "2a", 0, 0, 0], ["I", "2d", 0.5, 0, 0.5], ["Br", "2b", 0, 0.5, 0.5], ["Br", "4i", 0, 0, 0.1575]], "relaxed_in": "r²SCAN+rVV10", "starting_structure": "a calculated one from the Alexandria database"}, "values": {"electron_mass_mₑ": 0.39, "electron_masses_by_direction_mₑ": {"along b": 0.31, "along a": 0.36, "along c": 0.6}, "electron_density_of_states_mass_mₑ": 0.39, "effective_density_of_conduction_states_at_300_K_per_cm3": 6.1e+18, "conduction_bottom_at": "Γ", "distance_to_the_next_conduction_band_eV": 0.62, "hole_mass_mₑ": 1.2, "hole_masses_by_direction_mₑ": {"along b": 0.65, "along a": 0.94, "along c": "over 50"}, "hole_density_of_states_mass_mₑ": 2.4, "effective_density_of_valence_states_at_300_K_per_cm3": 9.4e+19, "valence_top_at": "zone-boundary point k = (0.5, 0.5, 0)", "distance_to_the_next_valence_band_eV": 0.05}, "ground_state": {"method": "r²SCAN+rVV10", "program": "dft", "energy_above_hull_meV_per_atom": 66, "magnetic_order": "none"}, "notes_on_the_results": {"notes": ["Holes, whose edge lies at the zone-boundary point k = (0.5, 0.5, 0): 0.65 mₑ along b, 0.94 along a and over 210 along c, with a harmonic mean of 1.15. Their density-of-states mass, with all bands and valleys, is 2.41 mₑ. At the edge's own wavevector, the next band lies 0.13 eV lower. Among the states within 0.1 eV of the edge, that vertical distance falls to about 0.05 eV."]}, "run_times": {"this_property": ["r²SCAN+rVV10 single point with band energies, 2 runs (7 atoms, 36 k-points): 10 s (bands at 71 k-points) and 11 s (bands at 48 k-points) on 4 vCPUs (Intel Xeon).", "r²SCAN+rVV10 single point with band energies, 4 runs (7 atoms, 36 k-points): from 5 s (bands at 256 k-points) to 10 s (bands at 320 k-points) on 16 vCPUs (Intel Xeon), summing to 30 s.", "BoltzTraP2, band interpolation and Boltzmann transport (7 atoms, 4 bands, 592 irreducible k-points): 16 s on 4 vCPUs (Intel Xeon).", "Together these used 10 vCPU-minutes."]}}